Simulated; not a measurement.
{"stack_from_the_bottom_up": "N-terminated TiN(111) | Ru(0001)", "subject": "The electrical resistance and the adhesion of a clean, sharp join of two conductors, as at the floor of a via in a chip's wiring.", "series": ["Sharp joins of Ru and TiN (what changes is their faces or their orientation, and with those the strains of the match)", "Sharp joins with N-terminated TiN(111) (what changes is the other conductor, and with it the match of the lattices)", "Sharp joins with Ru(0001) (what changes is the other conductor, and with it the match of the lattices)"], "method": {"structure": "Plane-wave PAW r²SCAN in our DFT code, at 0 K, with a smooth cutoff centred on 510 eV and no spin–orbit coupling. The slab has 108 atoms and 56 Å², with vacuum beyond it and a dipole correction. Its crystals share one plane lattice, at which each bulk was relaxed along the normal. Each lead's outer planes keep that bulk's spacing, and the upper ones move as one block. The rest was relaxed with 16 k-points in the plane and 0.2 eV of Gaussian smearing, without spin.", "search": "The learned potentials PET-MAD-XS and PET-MAD proposed forms, in 360 relaxations and short anneals. Those varied each crystal's translation and twin, and the number of each lead's atoms at its face (by whole formula units), which come from or go to its bulk. 2 of 2 independent searches ended within 0.01 J/m² of PET-MAD's lowest. r²SCAN relaxed 5 forms, and the lowest that kept both leads' crystals whole is given. The faces, their terminations and orientation, and the repeat were chosen, and not searched. The interfaces were kept sharp, so mixing and reaction weren't tried.", "resistance": "Landauer transmission at zero bias between two semi-infinite perfect crystals, from plane-wave PAW DFT in our DFT code, in r²SCAN, PBEsol and LAK (the meta-GGA of Lebeda, Aschebrock and Kümmel), all on one structure. The junction's potential comes from a slab of 218 atoms, with about 15 Å or more of each crystal, k-points that span 38 Å or more, a Gaussian smearing of 0.1 eV and no search for lower electronic states. Each crystal's potential comes from a bulk run of its own. The plane waves fade out smoothly around 510 eV in r²SCAN, 480 eV in PBEsol and 570 eV in LAK. The conductance per area, G, is averaged over the electrons' energies at 300 K, with the atoms at rest, and is summed over 100 inequivalent k-points in r²SCAN, on a fixed mesh of 14×14. With G₁ and G₂ the perfect crystals' ballistic conductances, the specific resistance is 1/G − (1/G₁ + 1/G₂)/2, a formula that takes the arriving electrons' directions to be randomised. 1 fΩ m² is 10⁻¹⁵ Ω m².", "adhesion": "The work of adhesion parts two materials. A bare lead is left with a perfect, pure face, for which any atoms come from or go to its bulk. Each half keeps the stack's plane lattice, and was shaken and relaxed by r²SCAN, with no search for reconstructions. The energies are single points with 28 k-points and 0.15 eV of smearing, extrapolated to none, each with a search for lower electronic states, which tries other magnetic orders in r²SCAN only. PBEsol and RPBE use r²SCAN's structures, scaled evenly to their own mean volume of the two leads."}, "checks_and_errors": {"resistance": "This method missed its lab check. On sharp joins of 27 pairs of elemental metals, the main method differed from the resistances measured in cold, mostly sputtered multilayers by a factor of 1.8 on average, with 16 too high, and several off by over threefold. A magnet counted by a quarter of the sum of its two spins' resistances. Without the 4 pairs that mix most in those samples the mean factor was 1.6. Where two pairs' measurements differ by over 75%, it ordered them rightly 83% of the time. Through a layer of h-BN it was many orders of magnitude under the one measurement, whose transferred sheet may not have been in clean contact. We found no usable measurement for a conducting liner, a residue or a compound's join. As a second code, SIESTA with TBtrans repeated 88 of our smaller junctions in PBEsol, on the same structures and by the same formula. Of those, 53 had a liner or residue, and 81 were drawn at random. It gave no result on 2 more. It hadn't finished 2 more. Our DFT code's whole resistance differed from SIESTA's by a median 1.9%, and by at most 17%.", "adhesion": "Works of adhesion missed our lab check, on 12 similar pairs, nearly all with Cu. Clean cells at 0 K differed from the measurements, most of which were made hot, by 99% of their size on average (10 too high).", "our_tests_of_these_stacks": "In 12 stacks, longer leads with refined k-points moved the resistance by under 4%, but by 9% through graphene. In eight, denser k-points moved the work by under 1%. Relaxing 4 Å more of each lead moved the work by up to 3%, and the resistance by up to 4% in six joins and by 5, 9 and 21% through three crystalline films. In 12 joins drawn at random, a search of twice the effort from another seed found a form over 0.01 J/m² lower once, by 0.02 J/m². Another orientation can change both values far more. ", "limits": "A real join is often rough, mixed or contaminated. A small repeat has no widely spaced misfit dislocations, and fixes the crystals' orientation and strain."}, "layers_in_r²SCAN": {"lower TiN": {"crystal": "rock salt", "surface_cells": 7, "principal_strains_in_the_plane_percent": [1.2, 1.2], "strain_along_the_normal_percent": -0.8}, "upper Ru": {"crystal": "hcp", "surface_cells": 9, "principal_strains_in_the_plane_percent": [-1.2, -1.2], "strain_along_the_normal_percent": 0.7, "least_angle_between_its_closest_rows_of_metal_atoms_and_those_of_the_crystal_below_deg": 19}, "atoms_added_to_the_lower_and_the_upper_lead's_perfect_face": [0, 0]}, "resistance": {"by_method": {"r²SCAN": {"specific_resistance_fOhm_m2": 1.21, "conductance_per_fOhm_m2": 0.5331, "perfect_crystal's_ballistic_conductance_per_fOhm_m2": {"lower TiN": 1.33, "upper Ru": 1.72}, "percent_of_channels_reflected": {"lower TiN": 60.0, "upper Ru": 69.1}, "percent_that_must_reflect_for_want_of_a_channel_at_the_same_wavevector_of_this_cell": {"lower TiN": 0.0, "upper Ru": 23.0}, "change_in_the_resistance_on_every_other_k_point_percent": -0.6}, "PBEsol": {"specific_resistance_fOhm_m2": 1.12, "conductance_per_fOhm_m2": 0.5586, "perfect_crystal's_ballistic_conductance_per_fOhm_m2": {"lower TiN": 1.33, "upper Ru": 1.72}, "percent_of_channels_reflected": {"lower TiN": 58.1, "upper Ru": 67.5}, "percent_that_must_reflect_for_want_of_a_channel_at_the_same_wavevector_of_this_cell": {"lower TiN": 0.0, "upper Ru": 23.0}, "change_in_the_resistance_on_every_other_k_point_percent": -0.5}, "LAK": {"specific_resistance_fOhm_m2": 1.27, "conductance_per_fOhm_m2": 0.5165, "perfect_crystal's_ballistic_conductance_per_fOhm_m2": {"lower TiN": 1.34, "upper Ru": 1.74}, "percent_of_channels_reflected": {"lower TiN": 61.3, "upper Ru": 70.2}, "percent_that_must_reflect_for_want_of_a_channel_at_the_same_wavevector_of_this_cell": {"lower TiN": 1.0, "upper Ru": 23.0}, "change_in_the_resistance_on_every_other_k_point_percent": -0.6}}, "range_across_methods_as_percent_of_their_mean": 12.5, "what_it_adds_to_a_via_of_10_by_10_nm_in_r²SCAN_ohm": 12.1, "specific_resistance_if_the_join_scattered_every_electron_at_random_from_r²SCAN's_leads_fOhm_m2": 0.665}, "adhesion": {"lower TiN | upper Ru": {"work_of_adhesion_J_m2": {"r²SCAN": 2.58, "PBEsol": 3.19, "RPBE": 1.82}, "work_functions_of_the_parted_faces_in_r²SCAN_eV": {"lower half": 6.69, "upper half": 5.01}}}, "other_low_forms": [{"r²SCAN_energy_over_the_given_form_J_m2": 0.009, "r²SCAN_specific_resistance_fOhm_m2": 1.12}], "with_copper_for_comparison": {"N-terminated TiN(111) | Cu(111)": {"specific_resistance_fOhm_m2": {"r²SCAN": 1.73, "PBEsol": 1.53, "LAK": 1.83}, "work_of_adhesion_J_m2": {"r²SCAN": 1.87, "PBEsol": 2.2, "RPBE": 0.97}}, "Cu(111) | Ru(0001)": {"specific_resistance_fOhm_m2": {"r²SCAN": 1.05, "PBEsol": 1.06, "LAK": 1.04}, "work_of_adhesion_J_m2": {"r²SCAN": 3.33, "PBEsol": 3.56, "RPBE": 2.57}}}, "bonds_and_charges_in_r²SCAN": {"lower TiN | upper Ru": {"spacing_of_the_two_first_layers_A": 1.78, "their_ranges_of_heights_A": [0.35, 0.13], "pairs_of_the_two_materials": {"N-Ru": {"shortest_A": 2.0, "within_2.59_A": {"per_nm2": 21.6, "mean_A": 2.12}}, "Ti-Ru": {"shortest_A": 2.84, "within_3.48_A": {"per_nm2": 27.0, "mean_A": 3.12}}}, "atoms_at_the_interface": {"lower TiN": {"N": {"atoms": 7, "mean_bader_charge_e": -1.46}}, "upper Ru": {"Ru": {"atoms": 9, "mean_bader_charge_e": 0.27}}}}, "the leads' deeper relaxed planes": {"lower TiN": {"Ti": {"atoms": 14, "mean_bader_charge_e": 1.9}, "N": {"atoms": 14, "mean_bader_charge_e": -1.81}}, "upper Ru": {"Ru": {"atoms": 18, "mean_bader_charge_e": 0.01}}}, "net_bader_charge_e_per_nm2": {"lower TiN": -4.6, "upper Ru": 4.6}}, "notes": ["r²SCAN found moments of up to 0.2 μB in the lower half, counting the slab's far faces. The other methods' single points lost them, so those moments may be an artefact of r²SCAN."], "structure": {"about": "The relaxed slab. Its first 28 atoms and its next 18 are perfect crystal, which the lower and the upper lead continue.", "cell_A": [[8.0154, 0.0, 0.0], [-4.0077, 6.9415, 0.0], [0.0, 0.0, 33.0]], "atoms_A": [["Ti", 4.58, 3.967, 10.136], ["Ti", 0.0, 0.0, 10.136], ["Ti", -0.573, 2.975, 10.136], ["Ti", -1.145, 5.95, 10.136], ["Ti", 2.29, 1.983, 10.136], ["Ti", 1.718, 4.958, 10.136], ["Ti", 5.153, 0.992, 10.136], ["N", -2.863, 5.619, 8.924], ["N", 0.573, 1.653, 8.924], ["N", 0.0, 4.628, 8.924], ["N", 3.435, 0.661, 8.924], ["N", 2.863, 3.636, 8.924], ["N", 2.29, 6.611, 8.924], ["N", 5.725, 2.644, 8.924], ["Ti", 3.435, 5.289, 7.712], ["Ti", 6.87, 1.322, 7.712], ["Ti", -1.718, 4.297, 7.712], ["Ti", 1.718, 0.331, 7.712], ["Ti", 1.145, 3.305, 7.712], ["Ti", 0.573, 6.28, 7.712], ["Ti", 4.008, 2.314, 7.712], ["N", 0.0, 0.0, 6.5], ["N", -0.573, 2.975, 6.5], ["N", -1.145, 5.95, 6.5], ["N", 2.29, 1.983, 6.5], ["N", 1.718, 4.958, 6.5], ["N", 5.153, 0.992, 6.5], ["N", 4.58, 3.967, 6.5], ["Ru", 1.719, 4.954, 24.245], ["Ru", -0.953, 4.954, 24.245], ["Ru", 4.391, 4.954, 24.245], ["Ru", 7.063, 0.327, 24.245], ["Ru", 4.391, 0.327, 24.245], ["Ru", 1.719, 0.327, 24.245], ["Ru", 0.383, 2.64, 24.245], ["Ru", 5.727, 2.64, 24.245], ["Ru", 3.055, 2.64, 24.245], ["Ru", 0.383, 4.183, 26.389], ["Ru", -2.289, 4.183, 26.389], ["Ru", 3.055, 4.183, 26.389], ["Ru", 1.719, 6.497, 26.389], ["Ru", -0.953, 6.497, 26.389], ["Ru", -3.624, 6.497, 26.389], ["Ru", -0.953, 1.869, 26.389], ["Ru", 4.391, 1.869, 26.389], ["Ru", 1.719, 1.869, 26.389], ["N", 0.517, 1.673, 16.108], ["N", 0.004, 4.584, 15.952], ["N", 3.482, 0.699, 16.107], ["N", 2.899, 3.66, 15.951], ["N", 2.251, 6.629, 15.951], ["N", 5.726, 2.644, 16.303], ["N", -2.852, 5.56, 16.107], ["Ti", 6.874, 1.312, 14.992], ["Ti", -1.709, 4.304, 14.991], ["Ti", 1.719, 0.33, 15.226], ["Ti", 1.176, 3.304, 15.08], ["Ti", 0.557, 6.255, 15.082], ["Ti", 3.998, 2.317, 14.992], ["Ti", 3.422, 5.315, 15.08], ["N", -0.582, 2.973, 13.752], ["N", -1.154, 5.958, 13.782], ["N", 2.289, 1.971, 13.782], ["N", 1.718, 4.958, 13.732], ["N", 5.156, 1.0, 13.752], ["N", 4.587, 3.959, 13.752], ["N", 0.012, 0.004, 13.782], ["Ti", 5.726, 2.644, 12.524], ["Ti", -2.874, 5.624, 12.574], ["Ti", 0.583, 1.661, 12.574], ["Ti", 0.003, 4.604, 12.543], ["Ti", 3.438, 0.648, 12.575], ["Ti", 2.882, 3.649, 12.543], ["Ti", 2.269, 6.62, 12.543], ["N", -1.722, 4.308, 11.341], ["N", 1.718, 0.33, 11.348], ["N", 1.152, 3.303, 11.34], ["N", 0.567, 6.276, 11.34], ["N", 4.001, 2.304, 11.341], ["N", 3.434, 5.296, 11.34], ["N", 6.882, 1.32, 11.342], ["Ru", 0.373, 4.247, 17.893], ["Ru", -2.313, 4.223, 17.762], ["Ru", 3.008, 4.146, 17.894], ["Ru", 1.776, 6.48, 17.894], ["Ru", -0.93, 6.542, 17.879], ["Ru", -3.602, 6.46, 17.88], ["Ru", -0.911, 1.877, 17.763], ["Ru", 4.376, 1.833, 17.762], ["Ru", 1.671, 1.874, 17.88], ["Ru", 1.719, 4.958, 19.979], ["Ru", -0.976, 4.942, 19.942], ["Ru", 4.391, 4.955, 19.94], ["Ru", 7.061, 0.358, 19.942], ["Ru", 4.394, 0.332, 19.94], ["Ru", 1.719, 0.331, 19.949], ["Ru", 0.38, 2.646, 19.941], ["Ru", 5.726, 2.644, 19.947], ["Ru", 3.08, 2.631, 19.942], ["Ru", 0.384, 4.19, 22.112], ["Ru", -2.293, 4.183, 22.103], ["Ru", 3.053, 4.186, 22.112], ["Ru", 1.721, 6.499, 22.112], ["Ru", -0.951, 6.501, 22.095], ["Ru", -3.625, 6.5, 22.096], ["Ru", -0.954, 1.879, 22.103], ["Ru", 4.397, 1.87, 22.103], ["Ru", 1.718, 1.874, 22.095]]}, "run_times": ["r²SCAN relaxation of a bulk crystal, in our DFT code, 2 runs (2 atoms): 5 to 8 s each on 8 vCPUs (AMD EPYC).", "r²SCAN relaxation of the bulk crystals on their common plane lattice, in our DFT code (2 atoms): 50 s on 16 vCPUs (Intel Xeon).", "search for the stack's forms with the learned potentials PET-MAD-XS and PET-MAD, 2 runs (108 atoms): 325 to 337 s each on 16 vCPUs (AMD EPYC).", "r²SCAN relaxation of the stack, in our DFT code, 5 runs (107 to 108 atoms): 20 to 26 s each on one H200.", "r²SCAN single point of a strained bulk crystal, in our DFT code (2 atoms): 13 s on 16 vCPUs (AMD EPYC).", "r²SCAN single point, in our DFT code, 4 runs (45 to 108 atoms): 21 to 91 s each on one H200.", "r²SCAN relaxation of one of the parted halves, in our DFT code, 2 runs (45 to 63 atoms): 8 to 9 s each on one H200.", "PBEsol relaxation of a bulk crystal, in our DFT code (2 atoms): 9 s on 16 vCPUs (AMD EPYC).", "PBEsol relaxation of a bulk crystal, in our DFT code (2 atoms): 10 s on 8 vCPUs (AMD EPYC).", "PBEsol single point, in our DFT code, 3 runs (45 to 108 atoms): 13 to 25 s each on one H200.", "RPBE relaxation of a bulk crystal, in our DFT code (2 atoms): 11 s on 16 vCPUs (AMD EPYC).", "RPBE relaxation of a bulk crystal, in our DFT code (2 atoms): 10 s on 8 vCPUs (AMD EPYC).", "RPBE single point, in our DFT code, 3 runs (45 to 108 atoms): 12 to 26 s each on one H200.", "r²SCAN transmission in our DFT code, 2 runs (218 atoms): 91 to 101 s each on one H200.", "PBEsol transmission in our DFT code (218 atoms): 87 s on one H200.", "LAK transmission in our DFT code (218 atoms): 105 s on one H200."]}